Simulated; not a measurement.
{"material": "amorphous Zr₀.₉Al₀.₁O₁.₉₅ on monolayer WSe₂", "family": "amorphous insulators on monolayer channels", "design": {"channel": "WSe2", "host": "Zr", "guest": "Al", "share": 0.1, "nitrogen": 0}, "what": "one periodic stack of amorphous Zr₀.₉Al₀.₁O₁.₉₅ and monolayer WSe₂, with two interfaces", "formula": "Al4W12Zr36H8O82Se24", "method": "A stack is periodic, with one perfect trigonal prismatic sheet of 12 formula units between the two faces of a film of the insulator. The film was melted and quenched alone by the learned potential PET-MAD, with every mass set to 25 u, and four hydrogens on each face, which extra anions balance (two H₂O in an oxide). Restraints kept it within 21 Å, the anions apart, and each hydrogen on an anion near its face. That potential, with D3's dispersion, laid the sheet on the film and set the stack's height. Then r²SCAN+rVV10 relaxed its atoms for up to about eight steps at Γ, and r²SCAN at one other k-point lined up the sheet and the film's middle by the potentials at their atoms. The insulator's edges are medians over 6 cells of the glass alone, which PET-MAD quenched and r²SCAN relaxed. They are from PBE0 with 1/ε∞ of exact exchange, in one snapshot of PET-MAD's zero-point and 300 K vibrations. The sheet is cut from the 2H crystal, as r²SCAN+rVV10 relaxes that. Its edges are the free sheet's in HSE06, each moved as spin–orbit coupling moves r²SCAN's. The code is our DFT code, but for the crystal, the spin–orbit shifts and the glass's ε∞, which are VASP's.", "check_against_measurements": {"summary": "This method failed its check, against 20 barriers for holes by photoemission on MoS₂ and WS₂ of one or more layers. A change of insulator was 1.31 eV off (root mean square), where 0.5 was allowed and predicting no change gives 1.28. The values were 1.0 eV off, and the worst, one each of TiO₂ and ZnO, 2.5 eV. Three changes of channel on silica were 0.95 eV off, against 0.57. Six conduction edges by internal photoemission were from 0.4 eV too low to 1.4 eV too high. These figures are from before hydrogen was tethered to the anions in the melt. The channel's gap, which the barrier for electrons subtracts, is unchecked, as are the density, the permittivity and the bonds.", "properties": {}}, "caveats": ["The barriers rest on the dipoles of the film's faces, which the potential and the assumed amount of hydrogen set, and the standard errors leave that out. The potential feels no long-range field, and nothing keeps a film unpolarised. So a stack's barriers are for the film's middle, between faces whose own can differ by 2 eV. An insulator that is grown on a sheet may meet it quite differently, and its screening of the sheet's gap isn't included.", "A stack has a gap if r²SCAN gives it over 0.3 eV at its one k-point. The others are averaged in, and the mean is unsound if they are the majority.", "By our own rule, a cell is partly crystallised if its cations' strongest Bragg peak is over half a perfect crystal's. Glassy ones have 0.15 to 0.4 of it, and some lie between.", "The hybrid's gaps of these glasses can miss those of real films by about 2 eV either way. Silica's is 9.9 eV against a measured 8.9 (Afanas'ev and Stesmans, 2000).", "The quick quench leaves defects in some films, such as molecules of water, or silicon with under four anions."], "this_stack": {"electron_barrier_ev": 1.175, "hole_barrier_ev": 2.708, "r2scan_gap_at_one_k_point_ev": 2.274}, "mean_of_all_stacks": {"electron_barrier_ev": 1.138, "hole_barrier_ev": 2.744, "percent_with_a_gap": 100.0}, "partly_crystallised": false, "strongest_bragg_peak_of_the_cations": 0.236, "closest_pair_across_without_hydrogen": {"atoms": "Se–O", "angstrom": 3.07}, "hydrogens_on_no_anion": 0, "oxygens_with_two_or_more_hydrogens": 1, "quench_ps": 13.8, "structure_from_learned_potential": {"lattice_angstrom": [[11.424, 0.0, 0.0], [-5.712, 9.894, 0.0], [0.0, 0.0, 23.313]], "sites_fractional": [["W", 0.1457, 0.6559, 0.0643], ["Se", 0.8134, 0.3227, 0.9932], ["Se", 0.8132, 0.3243, 0.1357], ["W", 0.3132, 0.9905, 0.0645], ["Se", 0.9801, 0.6559, 0.9924], ["Se", 0.9785, 0.656, 0.1349], ["W", 0.1471, 0.1583, 0.0649], ["Se", 0.8122, 0.8233, 0.9927], ["Se", 0.8106, 0.8206, 0.1326], ["W", 0.3132, 0.49, 0.0644], ["Se", 0.9814, 0.1575, 0.9938], ["Se", 0.9795, 0.1567, 0.1361], ["W", 0.4798, 0.8222, 0.0647], ["Se", 0.1462, 0.4894, 0.9931], ["Se", 0.1465, 0.4901, 0.1359], ["W", 0.4801, 0.3234, 0.0642], ["Se", 0.147, 0.9917, 0.9933], ["Se", 0.1446, 0.9899, 0.1351], ["W", 0.6433, 0.6535, 0.0633], ["Se", 0.3132, 0.3233, 0.9929], ["Se", 0.3143, 0.3243, 0.1358], ["W", 0.8135, 0.9911, 0.0642], ["Se", 0.4779, 0.6561, 0.9925], ["Se", 0.4797, 0.6556, 0.1358], ["W", 0.6464, 0.1571, 0.0648], ["Se", 0.3131, 0.823, 0.9936], ["Se", 0.3131, 0.8231, 0.1354], ["W", 0.8122, 0.4897, 0.0638], ["Se", 0.4796, 0.1558, 0.9931], ["Se", 0.4796, 0.157, 0.1359], ["W", 0.9798, 0.8223, 0.0634], ["Se", 0.6458, 0.4886, 0.9919], ["Se", 0.6461, 0.4895, 0.1356], ["W", 0.98, 0.3235, 0.0647], ["Se", 0.6466, 0.9897, 0.9943], ["Se", 0.6468, 0.99, 0.136], ["Zr", 0.3178, 0.2604, 0.315], ["Zr", 0.0247, 0.0629, 0.6651], ["O", 0.7402, 0.596, 0.3182], ["Zr", 0.0895, 0.964, 0.2793], ["Zr", 0.5202, 0.2814, 0.4652], ["Zr", 0.6376, 0.1021, 0.3914], ["O", 0.9166, 0.9096, 0.6044], ["O", 0.2546, 0.4611, 0.5908], ["O", 0.3589, 0.1391, 0.7474], ["O", 0.0292, 0.4399, 0.5948], ["O", 0.0547, 0.0691, 0.4421], ["O", 0.7524, 0.6348, 0.6411], ["O", 0.3635, 0.9851, 0.5555], ["O", 0.705, 0.8637, 0.6751], ["O", 0.9887, 0.6776, 0.4208], ["Zr", 0.1045, 0.6613, 0.7407], ["Zr", 0.2933, 0.2725, 0.7835], ["O", 0.1273, 0.7106, 0.5826], ["O", 0.4867, 0.9963, 0.7668], ["Zr", 0.0668, 0.9204, 0.8172], ["O", 0.4715, 0.1299, 0.3961], ["O", 0.5873, 0.6992, 0.3749], ["O", 0.9252, 0.4654, 0.7075], ["O", 0.7972, 0.9978, 0.501], ["O", 0.4922, 0.0748, 0.6636], ["Zr", 0.0865, 0.4351, 0.5117], ["Zr", 0.877, 0.3131, 0.6524], ["O", 0.1589, 0.1179, 0.8279], ["O", 0.7186, 0.3996, 0.4201], ["Zr", 0.6446, 0.3987, 0.3349], ["Zr", 0.2667, 0.1054, 0.5649], ["Zr", 0.569, 0.1198, 0.5683], ["O", 0.4953, 0.2499, 0.5556], ["Zr", 0.2371, 0.8076, 0.5148], ["O", 0.3084, 0.2086, 0.4862], ["O", 0.6103, 0.1586, 0.4848], ["Zr", 0.299, 0.984, 0.689], ["O", 0.252, 0.6882, 0.8055], ["O", 0.0951, 0.8864, 0.5257], ["Al", 0.8763, 0.3594, 0.3948], ["O", 0.3582, 0.2041, 0.6394], ["O", 0.6524, 0.3964, 0.6898], ["O", 0.5243, 0.7397, 0.7511], ["O", 0.8847, 0.9006, 0.2579], ["O", 0.1881, 0.5381, 0.7088], ["O", 0.2723, 0.7888, 0.6808], ["O", 0.8284, 0.1335, 0.8818], ["O", 0.5014, 0.9423, 0.8767], ["Zr", 0.3333, 0.8824, 0.8296], ["Zr", 0.0187, 0.8766, 0.4368], ["Zr", 0.1504, 0.6589, 0.386], ["Zr", 0.7689, 0.781, 0.3287], ["O", 0.5571, 0.8963, 0.424], ["O", 0.8262, 0.7453, 0.4665], ["O", 0.1908, 0.8755, 0.7623], ["O", 0.1383, 0.8351, 0.2482], ["O", 0.6978, 0.652, 0.7499], ["O", 0.234, 0.3042, 0.3868], ["Zr", 0.3922, 0.5051, 0.4015], ["O", 0.4918, 0.3858, 0.3911], ["O", 0.6656, 0.2472, 0.8142], ["O", 0.5009, 0.3476, 0.7985], ["Zr", 0.6735, 0.8056, 0.458], ["O", 0.8121, 0.9285, 0.3959], ["O", 0.3108, 0.8336, 0.3428], ["Zr", 0.4326, 0.5966, 0.5477], ["Zr", 0.3401, 0.5807, 0.766], ["Zr", 0.8164, 0.577, 0.7194], ["O", 0.2744, 0.4415, 0.4803], ["O", 0.8796, 0.8541, 0.8437], ["O", 0.6321, 0.0024, 0.6079], ["Zr", 0.6624, 0.4484, 0.5933], ["Zr", 0.2346, 0.629, 0.6261], ["Zr", 0.6042, 0.9754, 0.6993], ["O", 0.8606, 0.5787, 0.5595], ["O", 0.9593, 0.9415, 0.7385], ["O", 0.6181, 0.8042, 0.2788], ["O", 0.6318, 0.7905, 0.8617], ["O", 0.9503, 0.6522, 0.7864], ["Al", 0.9084, 0.0943, 0.4434], ["O", 0.4049, 0.4712, 0.7131], ["O", 0.6328, 0.7671, 0.5514], ["O", 0.3441, 0.7149, 0.548], ["O", 0.3802, 0.4693, 0.3045], ["O", 0.5735, 0.999, 0.321], ["O", 0.0189, 0.4826, 0.358], ["O", 0.1705, 0.159, 0.259], ["O", 0.9036, 0.1378, 0.6414], ["O", 0.1712, 0.2313, 0.7101], ["Al", 0.1836, 0.2478, 0.4582], ["O", 0.8427, 0.1879, 0.4075], ["O", 0.4383, 0.6804, 0.6391], ["O", 0.5003, 0.4913, 0.6057], ["O", 0.0327, 0.2501, 0.4838], ["O", 0.7267, 0.0002, 0.7727], ["O", 0.9252, 0.4263, 0.4702], ["Zr", 0.7646, 0.8443, 0.7779], ["Zr", 0.4861, 0.8067, 0.3459], ["O", 0.5145, 0.6132, 0.4699], ["O", 0.2209, 0.8895, 0.4339], ["Zr", 0.667, 0.083, 0.8347], ["O", 0.1489, 0.1819, 0.5933], ["O", 0.2973, 0.4337, 0.8198], ["Zr", 0.303, 0.344, 0.6433], ["O", 0.7216, 0.1804, 0.7071], ["O", 0.6352, 0.467, 0.507], ["Zr", 0.5801, 0.6503, 0.6758], ["O", 0.1959, 0.8989, 0.872], ["O", 0.2412, 0.0537, 0.3394], ["O", 0.9958, 0.7083, 0.6787], ["O", 0.7407, 0.2862, 0.3392], ["O", 0.733, 0.3037, 0.5983], ["O", 0.3177, 0.623, 0.3728], ["O", 0.4927, 0.2948, 0.2826], ["O", 0.1479, 0.9632, 0.6377], ["Zr", 0.8338, 0.5556, 0.4733], ["Zr", 0.5669, 0.2296, 0.7414], ["Zr", 0.7664, 0.9459, 0.5852], ["O", 0.1764, 0.6275, 0.468], ["Zr", 0.9756, 0.765, 0.6004], ["O", 0.9773, 0.8582, 0.3489], ["Al", 0.3236, 0.9814, 0.3746], ["H", 0.3121, 0.4895, 0.2918], ["H", 0.2178, 0.8348, 0.2351], ["H", 0.6466, 0.8808, 0.2537], ["H", 0.8473, 0.8964, 0.2201], ["H", 0.9104, 0.1301, 0.8793], ["H", 0.6939, 0.8079, 0.8932], ["H", 0.5703, 0.8231, 0.873], ["H", 0.5598, 0.4296, 0.8188]]}, "structure_after_r2scan": {"lattice_angstrom": [[11.424, 0.0, 0.0], [-5.712, 9.894, 0.0], [0.0, 0.0, 23.313]], "sites_fractional": [["W", 0.1217, 0.6307, 0.0678], ["Se", 0.7888, 0.2977, 0.9966], ["Se", 0.7886, 0.2984, 0.14], ["W", 0.2895, 0.9648, 0.068], ["Se", 0.956, 0.6311, 0.9957], ["Se", 0.9555, 0.6307, 0.1398], ["W", 0.1236, 0.1327, 0.0687], ["Se", 0.7889, 0.7977, 0.9962], ["Se", 0.7863, 0.7933, 0.1384], ["W", 0.2892, 0.4648, 0.0674], ["Se", 0.9574, 0.1313, 0.9976], ["Se", 0.9564, 0.1319, 0.1403], ["W", 0.4566, 0.7972, 0.0678], ["Se", 0.1211, 0.4637, 0.9961], ["Se", 0.1229, 0.4648, 0.1396], ["W", 0.4561, 0.2972, 0.0676], ["Se", 0.1225, 0.9656, 0.9967], ["Se", 0.1214, 0.965, 0.1392], ["W", 0.6204, 0.629, 0.067], ["Se", 0.2891, 0.2975, 0.9959], ["Se", 0.2915, 0.3003, 0.1393], ["W", 0.7899, 0.9643, 0.0685], ["Se", 0.4548, 0.631, 0.9953], ["Se", 0.4555, 0.63, 0.1394], ["W", 0.6222, 0.1312, 0.0684], ["Se", 0.2894, 0.7977, 0.9964], ["Se", 0.2901, 0.7972, 0.1389], ["W", 0.7893, 0.4649, 0.0678], ["Se", 0.4558, 0.1302, 0.996], ["Se", 0.4554, 0.1313, 0.1401], ["W", 0.9556, 0.7967, 0.0677], ["Se", 0.6224, 0.4633, 0.9956], ["Se", 0.622, 0.464, 0.1394], ["W", 0.9552, 0.2977, 0.0684], ["Se", 0.6244, 0.9649, 0.9973], ["Se", 0.6227, 0.964, 0.1401], ["Zr", 0.3251, 0.2648, 0.3129], ["Zr", 0.0292, 0.0682, 0.6653], ["O", 0.7487, 0.6035, 0.316], ["Zr", 0.0981, 0.9666, 0.2775], ["Zr", 0.5279, 0.2879, 0.4642], ["Zr", 0.6464, 0.1085, 0.3902], ["O", 0.9215, 0.9158, 0.6046], ["O", 0.2591, 0.4682, 0.5874], ["O", 0.3647, 0.1438, 0.7466], ["O", 0.0355, 0.4469, 0.5944], ["O", 0.0643, 0.0764, 0.4402], ["O", 0.7568, 0.643, 0.6402], ["O", 0.369, 0.9912, 0.5549], ["O", 0.7075, 0.8696, 0.6742], ["O", 0.0007, 0.6849, 0.4226], ["Zr", 0.1109, 0.6692, 0.739], ["Zr", 0.2944, 0.2721, 0.7827], ["O", 0.133, 0.7167, 0.5805], ["O", 0.4924, 0.0031, 0.7655], ["Zr", 0.0623, 0.9122, 0.8163], ["O", 0.4799, 0.1358, 0.395], ["O", 0.5989, 0.7086, 0.3739], ["O", 0.932, 0.477, 0.7079], ["O", 0.8066, 0.0038, 0.5002], ["O", 0.4981, 0.0814, 0.6624], ["Zr", 0.0967, 0.4409, 0.511], ["Zr", 0.8847, 0.3229, 0.6524], ["O", 0.1616, 0.1132, 0.8244], ["O", 0.73, 0.4067, 0.4189], ["Zr", 0.6541, 0.4056, 0.3332], ["Zr", 0.2732, 0.1129, 0.5636], ["Zr", 0.575, 0.1267, 0.5679], ["O", 0.5007, 0.2559, 0.5547], ["Zr", 0.2438, 0.8146, 0.5131], ["O", 0.3167, 0.2156, 0.4849], ["O", 0.6171, 0.1657, 0.4843], ["Zr", 0.3051, 0.9907, 0.688], ["O", 0.2565, 0.6943, 0.8037], ["O", 0.1017, 0.895, 0.5244], ["Al", 0.8835, 0.3663, 0.3948], ["O", 0.3649, 0.2136, 0.6387], ["O", 0.6612, 0.4065, 0.6884], ["O", 0.5287, 0.745, 0.7505], ["O", 0.8965, 0.9214, 0.2586], ["O", 0.193, 0.5447, 0.707], ["O", 0.2754, 0.7939, 0.6792], ["O", 0.8249, 0.1383, 0.8839], ["O", 0.5018, 0.9489, 0.8765], ["Zr", 0.3351, 0.8877, 0.8291], ["Zr", 0.025, 0.8821, 0.4346], ["Zr", 0.1603, 0.6651, 0.3844], ["Zr", 0.7765, 0.7881, 0.326], ["O", 0.5668, 0.9036, 0.4231], ["O", 0.8337, 0.7502, 0.465], ["O", 0.1986, 0.8834, 0.7609], ["O", 0.1426, 0.8291, 0.253], ["O", 0.7003, 0.6572, 0.7491], ["O", 0.2439, 0.3111, 0.385], ["Zr", 0.4021, 0.5115, 0.3994], ["O", 0.5034, 0.3933, 0.3905], ["O", 0.6668, 0.2517, 0.8131], ["O", 0.5064, 0.3591, 0.7939], ["Zr", 0.6834, 0.8121, 0.4569], ["O", 0.8229, 0.9356, 0.3951], ["O", 0.3228, 0.8422, 0.3427], ["Zr", 0.4395, 0.6046, 0.5457], ["Zr", 0.3437, 0.5852, 0.7652], ["Zr", 0.8232, 0.5896, 0.7178], ["O", 0.2829, 0.4473, 0.4781], ["O", 0.8773, 0.855, 0.843], ["O", 0.6386, 0.0097, 0.6066], ["Zr", 0.6676, 0.4548, 0.5929], ["Zr", 0.24, 0.6358, 0.6244], ["Zr", 0.6114, 0.9851, 0.6987], ["O", 0.866, 0.5855, 0.5596], ["O", 0.9583, 0.9444, 0.7372], ["O", 0.6211, 0.8035, 0.2767], ["O", 0.6336, 0.8022, 0.8622], ["O", 0.9593, 0.6721, 0.7847], ["Al", 0.9169, 0.1001, 0.4422], ["O", 0.4093, 0.4799, 0.7109], ["O", 0.6399, 0.7729, 0.5505], ["O", 0.3526, 0.7246, 0.5467], ["O", 0.3974, 0.4763, 0.3034], ["O", 0.5859, 0.0059, 0.3199], ["O", 0.0268, 0.4889, 0.3582], ["O", 0.1794, 0.162, 0.2574], ["O", 0.9094, 0.1446, 0.6415], ["O", 0.1766, 0.2373, 0.7088], ["Al", 0.1923, 0.2547, 0.4564], ["O", 0.8506, 0.1943, 0.407], ["O", 0.4421, 0.6859, 0.6373], ["O", 0.5048, 0.4975, 0.6035], ["O", 0.0412, 0.2563, 0.4823], ["O", 0.7312, 0.0085, 0.7719], ["O", 0.9339, 0.4318, 0.4706], ["Zr", 0.7642, 0.8496, 0.7779], ["Zr", 0.4962, 0.8144, 0.3443], ["O", 0.5229, 0.62, 0.4683], ["O", 0.2288, 0.8974, 0.4327], ["Zr", 0.6683, 0.0883, 0.8349], ["O", 0.1558, 0.1894, 0.5917], ["O", 0.2981, 0.4349, 0.8173], ["Zr", 0.308, 0.3516, 0.6416], ["O", 0.7283, 0.1906, 0.7059], ["O", 0.6434, 0.4713, 0.5058], ["Zr", 0.5842, 0.6574, 0.6746], ["O", 0.1925, 0.8952, 0.871], ["O", 0.248, 0.0586, 0.3382], ["O", 0.0027, 0.718, 0.6769], ["O", 0.749, 0.2925, 0.3386], ["O", 0.7395, 0.311, 0.5979], ["O", 0.3272, 0.6286, 0.3703], ["O", 0.5003, 0.2957, 0.2828], ["O", 0.1549, 0.9715, 0.6364], ["Zr", 0.8431, 0.5609, 0.4733], ["Zr", 0.5724, 0.2382, 0.7403], ["Zr", 0.7716, 0.9516, 0.5843], ["O", 0.1865, 0.6337, 0.4665], ["Zr", 0.983, 0.7739, 0.5986], ["O", 0.9835, 0.8596, 0.3469], ["Al", 0.3319, 0.9885, 0.3735], ["H", 0.3407, 0.5061, 0.2856], ["H", 0.2204, 0.8251, 0.2401], ["H", 0.6428, 0.8677, 0.2459], ["H", 0.8759, 0.9729, 0.2318], ["H", 0.917, 0.1588, 0.8868], ["H", 0.696, 0.8167, 0.8932], ["H", 0.5714, 0.8329, 0.8751], ["H", 0.5616, 0.4528, 0.8043]]}, "definitions": "The barrier for holes is the channel's valence edge less the insulator's, and that for electrons is the insulator's conduction edge less the channel's. By our own rule, the glass's valence edge passes over one filled level for every 20 anions, which in oxides usually puts it 0.2 to 0.7 eV under the highest, and with nitrogen can put it further. Its conduction edge passes over up to as many empty levels that are spread over fewer than ten atoms.", "run_times": ["r²SCAN and HSE06 on the channel in our DFT code, 2 runs (3 to 12 atoms): 24 to 45 s each on 16 vCPUs (AMD EPYC, Intel Xeon).", "melt, quench and vibrations of the glass with PET-MAD, 6 runs (103 atoms): 2,084 to 2,220 s each on 4 vCPUs (AMD EPYC).", "r²SCAN relaxation of the glass in our DFT code, 6 runs (103 atoms): 127 to 911 s each on 16 vCPUs (AMD EPYC, Intel Xeon).", "levels of the glass in our DFT code, once with HSE06 and twice with dielectric-dependent PBE0, 6 runs (103 atoms): 203 to 425 s each on 16 vCPUs (AMD EPYC, Intel Xeon).", "melt and quench of the film with PET-MAD, 16 runs (130 atoms): 946 to 2,653 s each on 4 vCPUs (AMD EPYC, Intel Xeon).", "relaxation of the sheet on the film with PET-MAD and D3, 16 runs (166 atoms): 270 to 628 s each on 4 vCPUs (AMD EPYC, Intel Xeon).", "r²SCAN+rVV10 relaxation of the stack in our DFT code, 16 runs (166 atoms): 73 to 210 s each on 16 vCPUs (AMD EPYC, Intel Xeon)."]}